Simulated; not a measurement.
{"formula": "Cs3Rb3Zn2O5", "space_group": "Cm", "property": "refractive index and optical absorption", "method": {"name": "r²SCAN by independent particles, moved to HSE06's gap, without excitons, local fields, phonons or spin–orbit coupling", "program": "dft", "known_error": "In our tests on 54 crystals with direct gaps over 1.2 eV, it missed the refractive index measured below the gap by 3% on average, while Abbe numbers were about a quarter too high, and absorption near the edge was often only half the measured."}, "notes": ["The onsets share the error of HSE06's gap. In our tests on 31 oxides and halides of Zn, Cd, Ga, In, Ge, Sn or Sb, HSE06's gap was nearly always narrower than the measured one, by 0.55 eV on average.", "The remaining notes are on the crystal's structure and ground state.", "The gap of an oxide of Zn, Cd, In or tetravalent Sn in r²SCAN is often half the real one."], "values": {"refractive_index_at_long_wavelengths": 1.8, "electronic_permittivity": 3.22, "refractive_index_at_589_nm": 1.85, "refractive_index_at_589_nm_by_polarisation": {"at 40° from c": 1.8, "along b": 1.87, "at 45° from a": 1.89}, "birefringence_at_long_wavelengths": 0.062, "birefringence_at_589_nm": 0.086, "abbe_number": 17, "onset_of_direct_absorption_at_1_per_μm_eV": 3.09, "onset_above_band_gap_eV": 0.13, "onset_of_direct_absorption_at_10_per_μm_eV": 4.11, "direct_absorption_at_589_nm_per_μm": 0, "efficiency_of_an_ideal_solar_cell_0.5_μm_thick_by_direct_absorption_percent": 3.4}, "structure": {"cell": {"a": 7.216, "b": 12.195, "c": 7.072, "beta": 94.92}, "sites": [["Cs", "2a", 0, 0, 0], ["Cs", "4b", 0.1504, 0.2595, 0.3262], ["Rb", "2a", 0.3002, 0, 0.6498], ["Rb", "4b", 0.1483, 0.2824, 0.8196], ["Zn", "2a", 0.448, 0, 0.1457], ["Zn", "2a", 0.8332, 0, 0.5257], ["O", "2a", 0.5907, 0, 0.3888], ["O", "4b", 0.3615, 0.1321, 0.0321], ["O", "4b", 0.4458, 0.3676, 0.6073]], "relaxed_in": "r²SCAN", "starting_structure": "a calculated one from the Open Quantum Materials Database"}, "ground_state": {"method": "r²SCAN", "program": "dft", "energy_above_hull_meV_per_atom": 14, "magnetic_order": "none"}, "notes_on_the_results": {"notes": ["Every transition is moved up by 0.91 eV, which makes the least direct gap 3.06 eV, as in HSE06. The band gap in HSE06 is 2.96 eV, and without phonons nothing is absorbed between the two.", "The transition across r²SCAN's least direct gap, at Γ, is allowed: its Kane energy 2|p|²/m is 1.14 eV, as a mean over polarisations. That is summed over the 2 transitions within about 0.03 eV of the lowest.", "Some polarisation reaches 1 per μm at 3.06 eV, and at 3.90 eV all of them do, a spread of 0.83 eV. The first polarisation lies at 46° from a and the last at 41° from c, 89° apart.", "Up to 10 eV, the mean ε₂, smoothed by 0.1 eV, has peaks of 0.85 at 4.1 eV, 2.6 at 5.9 eV, 2.6 at 6.4 eV and 2.1 at 8.0 eV.", "Sunlight (AM1.5G) offers 2.1 mA/cm² above the band gap of 2.96 eV, of which a film 500 nm thick on a mirror, with no reflection at its front, absorbs 1.4 by direct transitions. With only the radiative loss of a perfect absorber with that gap, a film's efficiency would be 3.4%."]}, "run_times": {"this_property": ["HSE06 single point with band energies (13 atoms, 36 k-points, bands at 4 k-points): 34 s on 16 vCPUs (Intel Xeon).", "r²SCAN single point with independent-particle optics (13 atoms, 60 k-points, 30-point k-mesh for the optics, 112 bands, k·p interpolation between the k-points): 79 s on 4 vCPUs (Intel Xeon).", "r²SCAN single point with independent-particle optics (13 atoms, 60 k-points, 1 k-point for the optics, 23 empty bands): 48 s on 4 vCPUs (Intel Xeon).", "Together these used 18 vCPU-minutes."]}}